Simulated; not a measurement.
{"formula": "VW2Mo", "space_group": "Immm", "property": "relaxed structure and formation energy", "method": {"name": "r²SCAN", "program": "dft", "known_error": "On alloys and other crystals with few anions or none in our tests, it missed measured formation enthalpies by 0.05 eV per atom and volumes by 1.5% on average. Its competing phases and elements may have used any of our builds. Put on one zero, their energies agreed within 0.13 meV per atom in nine of ten, but about one magnetic run in fifty ended in another state."}, "notes": ["A learned potential took the relaxation's first steps, and DFT finished it. No distortion of lower symmetry was looked for, except any that an order of spins or orbitals brings, so the crystal may be unstable against one.", "The values with spin–orbit coupling rest on a further run, with no atom moved. All the others leave it out.", "The hull is built from a list of measured and predicted phases of these elements, in the same method. Most of those were relaxed by a learned potential and then loosely by DFT, which in a few left the potential's cell as it was.", "In our tests the cohesive energies of 22 transition metals missed by 0.4 eV per atom on average, and a compound carries its elements' errors in proportion.", "The states at the Fermi level are averaged over about 0.1 eV.", "The formation energy is relative to bcc V, bcc W and bcc Mo."], "caution": "Some of these results are doubtful; see the notes after them.", "values": {"formation_energy_eV_per_atom": -0.095, "energy_above_hull_meV_per_atom": 7, "cohesive_energy_eV_per_atom": 6.65, "band_gap_eV": 0.0, "states_at_fermi_level_per_eV_per_atom": 0.43, "unenhanced_sommerfeld_coefficient_mJ_per_K2_per_mol_of_atoms": 1.01, "density_g_per_cm3": 14.09, "volume_Å3_per_atom": 15.16, "magnetic_order": "none", "formation_energy_with_spin_orbit_eV_per_atom": -0.086, "band_gap_with_spin_orbit_eV": 0.0, "states_at_fermi_level_with_spin_orbit_per_eV_per_atom": 0.42, "dimensions_of_bonding": 3, "is_polar": false, "nearest_neighbours_Å": {"V–W": 2.7, "W–Mo": 2.7}, "neighbours": {"V": "8 W (4 at 2.70 and 4 at 3.12 Å), 4 Mo at 2.70 Å and 2 V at 3.12 Å", "W": "4 V (2 at 2.70 and 2 at 3.12 Å), 4 Mo (2 at 2.70 and 2 at 3.12 Å) and 6 W (4 at 2.70 and 2 at 3.12 Å)", "Mo": "8 W (4 at 2.70 and 4 at 3.12 Å), 4 V at 2.70 Å and 2 Mo at 3.12 Å"}, "lowest_mixture_of_other_formulas": [{"formula": "V2W7", "space_group": "P-3m1", "share_of_atoms": 0.562, "formation_energy_eV_per_atom": -0.087, "structure_is_by_analogy": true}, {"formula": "VWMo2", "space_group": "Fm-3m", "share_of_atoms": 0.25, "formation_energy_eV_per_atom": -0.111, "structure_is_from": "OQMD"}, {"formula": "VMo2", "space_group": "I4/mmm", "share_of_atoms": 0.188, "formation_energy_eV_per_atom": -0.131, "structure_is_from": "Alexandria"}], "energy_above_that_mixture_meV_per_atom": 7}, "structure": {"cell": {"a": 3.119, "b": 4.413, "c": 8.812}, "sites": [["V", "2a", 0, 0, 0], ["W", "4j", 0.5, 0, 0.2499], ["Mo", "2c", 0.5, 0.5, 0]], "relaxed_in": "r²SCAN", "before_relaxation": {"source": "a calculated one from the Alexandria database", "space_group": "Immm", "cell": {"a": 3.137, "b": 4.444, "c": 8.848}, "sites": [["V", "2a", 0, 0, 0], ["W", "4j", 0.5, 0, 0.2498], ["Mo", "2c", 0.5, 0.5, 0]]}}, "notes_on_the_results": {"notes": ["Another structure of this formula, one from OQMD in space group F-43m, lies 5 meV per atom below the crystal, which counts as a tie, and has nearly the same volume.", "No lower state came from starting with parallel or opposed spins."]}, "run_times": {"relaxation_and_ground_state": ["The learned potential PET-OMat, first guess at the structure, which DFT may not use (4 atoms): 9 s on 4 vCPUs (AMD EPYC).", "r²SCAN single point, 11 runs: from 5 s (4 atoms, 540 k-points, light settings) to 23 s (8 atoms, 256 k-points, spin-polarised, light settings) on 4 vCPUs (AMD EPYC), summing to 2.4 min.", "r²SCAN relaxation (4 atoms, 648 k-points, 6 steps): 14 s on 4 vCPUs (AMD EPYC).", "r²SCAN relaxation (4 atoms, 3,645 k-points, 7 steps): 20 s on 16 vCPUs (AMD EPYC).", "r²SCAN single point with band energies (4 atoms, 800 k-points, bands at 520 k-points): 17 s on 4 vCPUs (AMD EPYC).", "r²SCAN single point with density of states (4 atoms, 3,087 k-points): 12 s on 16 vCPUs (AMD EPYC).", "r²SCAN+SOC single point with density of states (4 atoms, 3,087 k-points): 32 s on 16 vCPUs (AMD EPYC).", "Together these used 29 vCPU-minutes."]}}